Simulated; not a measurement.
{"formula": "C12H14Cl4N2O2U", "space_group": "P-1", "property": "Bader charges", "method": {"name": "r²SCAN+rVV10, with Bader's analysis of the density", "program": "our DFT code", "known_error": "In our tests on over 100 crystals, our DFT code's and VASP's mean charges of an element differed by 0.01 e in the median, and by about 0.3 e at most, in perchlorates, where our DFT code's match a calculation with all the electrons."}, "notes": ["Sites are numbered by element in the order of the structure's list, and are given only where an element's atoms differ by 0.05 e or more.", "A Bader charge is not an oxidation state: in a salt it's usually smaller, and in an alloy it also counts how the atoms share the space.", "Our own script averages the atoms' charges, and gives any maximum of the density on a bond between two like atoms of a non-metal or metalloid to those atoms.", "The values leave out spin–orbit coupling.", "The remaining notes are on the crystal's structure and ground state.", "In a crystal of molecules, the gap in r²SCAN+rVV10 was typically 35 to 45% narrower than by G₀W₀ in our tests.", "With spin–orbit coupling a gap in r²SCAN+rVV10 is usually too narrow, so it needn't be nearer the real one than the gap without."], "values": {"mean_charges_e": {"N": -1.35, "H": 0.17, "U": 2.88, "C": 0.17, "O": -0.93, "Cl": -0.68}, "charges_of_unlike_sites_e": {"H1": 0.04, "H2": 0.11, "H3": 0.05, "H4": 0.15, "H5": 0.16, "H6": 0.5, "H7": 0.13, "C1": 0.02, "C2": 0.02, "C3": 0.0, "C4": 0.49, "C5": 0.02, "C6": 0.49}, "mean_basin_volumes_Å3": {"N": 12.9, "H": 5.6, "U": 16.1, "C": 10.1, "O": 16.9, "Cl": 34.0}}, "structure": {"cell": {"a": 6.857, "b": 8.209, "c": 8.556, "alpha": 83.5, "beta": 71.83, "gamma": 65.57}, "sites": [["N", "2i", 0.4743, 0.2853, 0.7783], ["H", "2i", 0.0832, 0.4886, 0.6483], ["H", "2i", 0.0964, 0.7938, 0.5612], ["H", "2i", 0.1953, 0.318, 0.4969], ["H", "2i", 0.2986, 0.5095, 0.9309], ["H", "2i", 0.3453, 0.9355, 0.3766], ["H", "2i", 0.3792, 0.2225, 0.8539], ["H", "2i", 0.4689, 0.3295, 0.2392], ["U", "1a", 0, 0, 0], ["C", "2i", 0.1141, 0.4626, 0.5183], ["C", "2i", 0.2262, 0.723, 0.4524], ["C", "2i", 0.2614, 0.5504, 0.4134], ["C", "2i", 0.3608, 0.8034, 0.3539], ["C", "2i", 0.4343, 0.4638, 0.2737], ["C", "2i", 0.4348, 0.4506, 0.8213], ["O", "2i", 0.2148, 0.7961, 0.0321], ["Cl", "2i", 0.1654, 0.1924, 0.1163], ["Cl", "2i", 0.2614, 0.0176, 0.7015]], "relaxed_in": "r²SCAN+rVV10", "starting_structure": "a measured one from the Crystallography Open Database"}, "ground_state": {"method": "r²SCAN+rVV10", "program": "our DFT code", "energy_above_hull_meV_per_atom": 145, "magnetic_order": "none"}, "run_times": {"this_property": ["Our DFT code, r²SCAN+rVV10 single point with Bader charges (35 atoms, 120 k-points): 40 s on 16 vCPUs (Intel Xeon)."]}}